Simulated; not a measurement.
{"formula": "CsRb2PdF6", "space_group": "P2_1/c", "property": "electric field gradients and quadrupole couplings", "method": {"name": "r²SCAN", "program": "dft", "known_error": "In our tests on 74 crystals, none a known magnet or with a U, 83 quadrupole couplings lay typically 10% from the measured ones, but small ones can be far off, and in four salts with nearly degenerate d orbitals Fe's Mössbauer splittings were mostly 1.6 to 3 times too large."}, "notes": ["The gradients are for atoms at rest. Vzz is the tensor's principal value of largest size. A coupling is the size of eQVzz/h, for the isotope's tabulated quadrupole moment Q (Stone, IAEA, INDC(NDS)-0833, 2021). A site's number counts its element's sites in the structure's order.", "The gradients are those of the magnetic state, whose order, uneven filling of the orbitals or slight distortion can give a site a gradient or an asymmetry that the structure's symmetry forbids. Where it makes a site's atoms differ, the largest is given. An NQR line leaves out the hyperfine field of that order, which would split it.", "The remaining notes are on the crystal's structure and ground state.", "r²SCAN can choose the wrong magnetic order, or give one to a crystal that really has none."], "caution": "Some of these results are doubtful; see the notes after them.", "structure": {"cell": {"a": 6.64, "b": 6.476, "c": 11.101, "beta": 120.77}, "sites": [["Cs", "2a", 0, 0, 0], ["Rb", "4e", 0.2737, 0.0461, 0.7613], ["Pd", "2d", 0.5, 0, 0.5], ["F", "4e", 0.176, 0.042, 0.297], ["F", "4e", 0.3384, 0.6814, 0.0652], ["F", "4e", 0.4078, 0.243, 0.5687]], "relaxed_in": "r²SCAN", "starting_structure": "a calculated one from the Alexandria database"}, "values": {"sites": {"Cs": {"Vzz_1e21_V_per_m2": -5.12, "asymmetry": 0.93, "isotope": "133Cs", "quadrupole_coupling_size_MHz": 0.425, "highest_NQR_line_MHz": 0.083}, "Rb": {"Vzz_1e21_V_per_m2": 4.31, "asymmetry": 0.51, "Vzz_axis": "at 88° to its shortest bond (to F)", "isotope": "87Rb", "quadrupole_coupling_size_MHz": 13.9, "highest_NQR_line_MHz": 7.24}, "Pd": {"Vzz_1e21_V_per_m2": null}, "F1": {"Vzz_1e21_V_per_m2": 8.75, "asymmetry": 0.03}, "F2": {"Vzz_1e21_V_per_m2": 16.4, "asymmetry": 0.03}, "F3": {"Vzz_1e21_V_per_m2": 15.9, "asymmetry": 0.07}}}, "ground_state": {"method": "r²SCAN", "program": "dft", "energy_above_hull_meV_per_atom": 43, "magnetic_order": "antiferromagnetic", "kind_of_order_is_decided_in_this_method": false}, "notes_on_the_results": {"notes": ["In 10²¹ V/m², Vzz comes out as −18.3 (asymmetry 0.12) at Pd. That isn't given as a value, since it's what is left of large parts that cancel, on which our codes have disagreed.", "Where the asymmetry is near 1, Vzz's sign and axis say little.", "The remaining notes are on the crystal's structure and ground state.", "The magnetic order is undecided, since the lowest states are too close to rank with confidence.", "Without a U, the gap in r²SCAN of a compound with moments on an open d shell can be several times too narrow."]}, "run_times": {"this_property": ["r²SCAN single point with electric field gradients (40 atoms, 48 k-points, spin-polarised): 30 s on 16 vCPUs (AMD EPYC)."]}}